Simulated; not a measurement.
{"formula": "Ba2SiS4", "space_group": "P2_1/c", "property": "electric field gradients and quadrupole couplings", "method": {"name": "r²SCAN+rVV10", "program": "dft", "known_error": "In our tests on 74 crystals, 83 quadrupole couplings of various elements lay typically 10% from the measured ones, and within 25% four times in five, though small ones can be far off."}, "notes": ["The gradients are for atoms at rest. Vzz is the tensor's principal value of largest size. A coupling is the size of eQVzz/h, for the isotope's tabulated quadrupole moment Q (Stone, IAEA, INDC(NDS)-0833, 2021). A site's number counts its element's sites in the structure's order.", "The remaining notes are on the crystal's structure and ground state.", "The gap in r²SCAN+rVV10 is typically 20 to 30% too narrow, by our tests."], "caution": "Some of these results are doubtful; see the notes after them.", "structure": {"cell": {"a": 8.234, "b": 8.378, "c": 11.785, "beta": 113.74}, "sites": [["Ba", "4e", 0.0418, 0.1911, 0.3488], ["Ba", "4e", 0.4142, 0.1209, 0.1622], ["Si", "4e", 0.2975, 0.6915, 0.9913], ["S", "4e", 0.1, 0.6294, 0.4538], ["S", "4e", 0.2537, 0.504, 0.0996], ["S", "4e", 0.2757, 0.6066, 0.8163], ["S", "4e", 0.449, 0.2, 0.9086]], "relaxed_in": "r²SCAN+rVV10", "starting_structure": "a guess, made by putting other elements into another crystal's structure, and relaxing or resizing it with learned potentials"}, "values": {"sites": {"Ba1": {"Vzz_1e21_V_per_m2": -10.9, "asymmetry": 0.92, "isotope": "137Ba", "quadrupole_coupling_size_MHz": 62.0, "highest_NQR_line_MHz": 35.1}, "Ba2": {"Vzz_1e21_V_per_m2": 9.65, "asymmetry": 0.49, "isotope": "137Ba", "quadrupole_coupling_size_MHz": 55.1, "highest_NQR_line_MHz": 28.6}, "Si": {"Vzz_1e21_V_per_m2": -0.67, "asymmetry": 0.57}, "S1": {"Vzz_1e21_V_per_m2": 9.35, "asymmetry": 0.21, "Vzz_axis": "towards a neighbouring Si", "isotope": "33S", "quadrupole_coupling_size_MHz": 15.7, "highest_NQR_line_MHz": 7.91}, "S2": {"Vzz_1e21_V_per_m2": 10.9, "asymmetry": 0.2, "Vzz_axis": "towards a neighbouring Si", "isotope": "33S", "quadrupole_coupling_size_MHz": 18.3, "highest_NQR_line_MHz": 9.21}, "S3": {"Vzz_1e21_V_per_m2": 9.89, "asymmetry": 0.54, "Vzz_axis": "towards a neighbouring Si", "isotope": "33S", "quadrupole_coupling_size_MHz": 16.6, "highest_NQR_line_MHz": 8.7}, "S4": {"Vzz_1e21_V_per_m2": 10.9, "asymmetry": 0.25, "Vzz_axis": "towards a neighbouring Si", "isotope": "33S", "quadrupole_coupling_size_MHz": 18.2, "highest_NQR_line_MHz": 9.2}}}, "ground_state": {"method": "r²SCAN+rVV10", "program": "dft", "energy_above_hull_meV_per_atom": 29, "magnetic_order": "none"}, "notes_on_the_results": {"notes": ["By Löwdin's projections, S2's p orbital along the axis of Vzz holds 1.38 electrons, and the two across it 1.68 each on average; S3's p orbital along the axis of Vzz holds 1.38 electrons, and the two across it 1.68 each on average; S4's p orbital along the axis of Vzz holds 1.38 electrons, and the two across it 1.68 each on average. These counts move charge from anions to cations, so they compare only between sites with like neighbours, and to about 0.03 electron. In our tests such counts followed large changes of a gradient, but not always those of about 10%.", "Where the asymmetry is near 1, Vzz's sign and axis say little.", "The remaining notes are on the crystal's structure and ground state.", "The crystal lies 29 meV per atom above another structure of this formula, one built by analogy with a form of Sr₂SiS₄, in space group P2_1/m.", "Another structure of this formula, one from the Materials Project in space group Pnma, lies 26 meV per atom below the crystal."]}, "run_times": {"this_property": ["r²SCAN+rVV10 single point with electric field gradients (28 atoms, 60 k-points): 17 s on 16 vCPUs (AMD EPYC).", "r²SCAN+rVV10 single point (28 atoms, 60 k-points): 28 s on 16 vCPUs (AMD EPYC).", "Together these used 12 vCPU-minutes."]}}